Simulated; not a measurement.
{"formula": "In2CrWO8", "space_group": "Cmmm", "property": "electric field gradients and quadrupole couplings", "method": {"name": "r²SCAN+U (U = 1 eV on Cr and 3 eV on W)", "program": "dft", "known_error": "In our tests on 74 crystals, none a known magnet or with a U, 83 quadrupole couplings lay typically 10% from the measured ones, but small ones can be far off, and in four salts with nearly degenerate d orbitals Fe's Mössbauer splittings were mostly 1.6 to 3 times too large."}, "notes": ["The gradients are for atoms at rest. Vzz is the tensor's principal value of largest size. A coupling is the size of eQVzz/h, for the isotope's tabulated quadrupole moment Q (Stone, IAEA, INDC(NDS)-0833, 2021). A site's number counts its element's sites in the structure's order.", "Spin–orbit coupling is left out, which can move the gradients at and beside In and W. In our tests it moved some heavy elements' by next to nothing, and Bi's in Bi₂Se₃ by over half.", "We haven't compared a gradient at W with measurement, so the known error doesn't cover it.", "The gradients are those of the magnetic state, whose order, uneven filling of the orbitals or slight distortion can give a site a gradient or an asymmetry that the structure's symmetry forbids. Where it makes a site's atoms differ, the largest is given. An NQR line leaves out the hyperfine field of that order, which would split it.", "The remaining notes are on the crystal's structure and ground state.", "r²SCAN+U can choose the wrong magnetic order, or give one to a crystal that really has none."], "caution": "The crystal's structure or ground state is in some doubt; see the notes after the results.", "values": {"sites": {"In": {"Vzz_1e21_V_per_m2": 7.82, "asymmetry": 0.03, "Vzz_axis": "along b (towards a neighbouring O)", "isotope": "115In", "quadrupole_coupling_size_MHz": 146, "highest_NQR_line_MHz": 24.3}, "Cr": {"Vzz_1e21_V_per_m2": 10.7, "asymmetry": 0.36, "isotope": "53Cr", "quadrupole_coupling_size_MHz": 38.6, "highest_NQR_line_MHz": 19.7}, "W": {"Vzz_1e21_V_per_m2": 30.2, "asymmetry": 0.14}, "O1": {"Vzz_1e21_V_per_m2": 4.15, "asymmetry": 0.28, "isotope": "17O", "quadrupole_coupling_size_MHz": 2.57, "highest_NQR_line_MHz": 0.759}, "O2": {"Vzz_1e21_V_per_m2": -4.24, "asymmetry": 0.58, "isotope": "17O", "quadrupole_coupling_size_MHz": 2.62, "highest_NQR_line_MHz": 0.744}, "O3": {"Vzz_1e21_V_per_m2": -6.4, "asymmetry": 0.57, "isotope": "17O", "quadrupole_coupling_size_MHz": 3.96, "highest_NQR_line_MHz": 1.12}}}, "structure": {"cell": {"a": 6.615, "b": 6.87, "c": 6.182}, "sites": [["In", "4k", 0, 0, 0.2457], ["Cr", "2b", 0.5, 0, 0], ["W", "2c", 0.5, 0, 0.5], ["O", "4g", 0.2231, 0, 0], ["O", "4h", 0.2121, 0, 0.5], ["O", "8n", 0, 0.3202, 0.2596]], "relaxed_in": "r²SCAN+U (U = 1 eV on Cr and 3 eV on W)", "starting_structure": "a calculated one from the Alexandria database"}, "ground_state": {"method": "r²SCAN+U", "program": "dft", "energy_above_hull_meV_per_atom": 73, "magnetic_order": "antiferromagnetic"}, "notes_on_the_results": {"notes": ["By Löwdin's projections, In's p orbital along the axis of Vzz holds 0.39 electrons, and the two across it 0.38 each on average. These counts move charge from anions to cations, so they compare only between sites with like neighbours, and to about 0.03 electron. In our tests an imbalance of under 0.2 electron followed the gradient poorly.", "The remaining notes are on the crystal's structure and ground state.", "The electrons with a U may settle in several states, and this is the lowest that a search found in this cell.", "In our tests on oxides of tetravalent or pentavalent Cr, so narrow a gap in r²SCAN with a U was typically a quarter of HSE06's. So it may be several times too narrow, though the only one that we could set against measurement was too wide."]}, "run_times": {"this_property": ["r²SCAN+U single point with electric field gradients (24 atoms, 128 k-points, spin-polarised): 22 s on 16 vCPUs (AMD EPYC).", "r²SCAN+U single point (24 atoms, 128 k-points, spin-polarised): 28 s on 16 vCPUs (AMD EPYC).", "Together these used 13 vCPU-minutes."]}}